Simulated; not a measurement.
{"formula": "Ca3Cu2O4F2", "space_group": "I4/mmm", "property": "magnetic ground state among collinear orders", "method": {"name": "r²SCAN+U (U = 3 eV on Cu)", "program": "dft", "known_error": "It can choose the wrong order, or give one to a crystal that really has none, and on three antiferromagnets of divalent Cu in our tests, r²SCAN with a U made the strongest coupling 1.3 to 1.9 times the measured one. Its competing phases and elements may have used any of our builds. Put on one zero, their energies agreed within 0.13 meV per atom in nine of ten, but about one magnetic run in fifty ended in another state."}, "notes": ["The moments are spins alone, and a site's is that within a sphere whose radius is about 0.4 of its atom's shortest bond.", "In our tests on ten oxides and oxychlorides of divalent Cu, the gap in r²SCAN with a U missed measured ones by 0.4 eV on average, and was from 1.0 too narrow to 0.4 too wide."], "caution": "Some of these results are doubtful; see the notes after them.", "structure": {"cell": {"a": 3.821, "c": 18.583}, "sites": [["Ca", "2a", 0, 0, 0], ["Ca", "4e", 0, 0, 0.1669], ["Cu", "4e", 0, 0, 0.4168], ["O", "8g", 0, 0.5, 0.086], ["F", "4e", 0, 0, 0.2875]], "relaxed_in": "r²SCAN+U (U = 3 eV on Cu)", "starting_structure": "a calculated one from the Open Quantum Materials Database"}, "values": {"magnetic_order": "antiferromagnetic", "kind_of_order_is_decided_in_this_method": true, "net_moment_μB_per_formula_unit": 0.0, "site_moments_μB": {"Cu": [0.57, -0.57]}, "list_of_orders": [{"order": "the ground state's order (spins opposed in all of the Cu–Cu pairs at 3.07 Å, all at 3.82 Å and half at 6.78 Å)", "energy_meV_per_magnetic_atom": -182}, {"order": "spins opposed in none of the Cu–Cu pairs at 3.07 Å, all at 3.82 Å and half at 6.78 Å", "energy_meV_per_magnetic_atom": -179}, {"order": "spins opposed in all of the Cu–Cu pairs at 3.07 Å, half at 3.82 Å and half at 6.78 Å", "energy_meV_per_magnetic_atom": -72}, {"order": "spins opposed in none of the Cu–Cu pairs at 3.07 Å, half at 3.82 Å and half at 6.78 Å", "energy_meV_per_magnetic_atom": -70}, {"order": "parallel spins", "energy_meV_per_magnetic_atom": 0}]}, "ground_state": {"method": "r²SCAN+U", "program": "dft", "energy_above_hull_meV_per_atom": 69}, "notes_on_the_results": {"notes": ["By their coarse meshes of k-points, the list's energies can be several meV off.", "Spins are opposed in all of the Cu–Cu pairs at 3.09 Å and in all at 3.82 Å. The pairs that O bridges at over 140° are Cu–O–Cu at 3.82 Å (177°), all opposed.", "This is the lowest state found from ten collinear starts. The list's distances and energies, per Cu, are from rougher runs with fewer k-points, on the structure relaxed from parallel spins. With the two compared states relaxed and with the full k-points, this state lies 178 meV per Cu below parallel spins. The list leaves out further states, from −0.5 up. In the list, the state at 0 is a metal.", "The electrons with a U may settle in several states, and this is the lowest that a search found in this cell."]}}